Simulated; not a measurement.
{"material": "amorphous Si₂Sm₂O₇ on GaN", "family": "amorphous insulators on GaN and silicon carbide", "design": {"channel": "GaN", "host": "Si", "guest": "Sm", "share": 0.5, "nitrogen": 0}, "what": "band alignment of amorphous Si₂Sm₂O₇ on GaN(0001)", "method": "The line-up is the mean of 10 stacks in r²SCAN, and the insulator's edges are the median of 6 vibrating cells in dielectric-dependent PBE0. All were quenched with the learned potential PET-MAD. The channel's edges are HSE06's, with spin–orbit coupling. The code is our DFT code, but for the channel's lattice and spin–orbit shift and the permittivity, which are VASP's. The interfaces are abrupt, with no interlayer. A stack has a gap if r²SCAN gives it over 0.3 eV at its one k-point. The others are averaged in, and the barriers are unsound if they are the majority. The optical permittivity is from r²SCAN in VASP.", "check_against_measurements": {"summary": "Barriers for holes were compared with 18 photoemission values from three groups, mostly of simple oxides on GaN. A change of insulator within one group's values was 0.63 eV off, against 1.03 eV for predicting no change, but among the metal oxides alone it was hardly better than predicting no change. Barriers for electrons failed the same check (1.6 eV off, no better than no change), and oxynitrides, the interface's own dipole and the other properties are unchecked.", "properties": {"barrier for holes": {"bar": "missed, with an error in a change of 0.63 eV, where 0.5 was allowed and predicting no change gives 1.03", "least_change_taken_as_resolved": "0.65 eV"}}, "failed": {"barrier for electrons": "an error in a change of 1.63 eV, against a bar of 0.50 and 1.60 for predicting no change"}}, "known_limit": "Against 12 measured cases on GaN and SiC, ten of this method's conduction edges were within about 0.8 eV, as often high as low. MgO's was about 3 eV too low, and that of an oxide of Al and Ti 1.5 eV too high. So a change in the barrier for electrons between insulators was no better than predicting none. Where our DFT code holds a lanthanide's 4f shell in the core, it uses pslibrary's PAW files with an added f projector. That projector was set by agreement with VASP, so a repeat in VASP isn't wholly independent.", "caveats": ["The learned potential treated Sm as Y. DFT has Sm with its 4f shell in the core, so the edges leave out any 4f levels.", "By our own rule, a cell is partly crystallised if its cations' strongest Bragg peak is over half a perfect crystal's. Glassy ones have 0.15 to 0.4 of it, and some lie between.", "The hybrid's gaps of these glasses can miss those of real films by about 2 eV either way. Silica's is 9.9 eV against a measured 8.9 (Afanas'ev and Stesmans, 2000), and MgO's barriers on GaN are 2.3 eV for holes and 0.1 for electrons, against a measured 1.2 and 2.8 (Supardan and colleagues, 2019)."], "against_photoemission": "This very pair wasn't compared. In the check's SiO₂ on GaN, the barrier for holes is within 0.1 eV of the median of 2 series of measurements (whose values span 1.2 eV). This design may miss by another amount.", "percent_of_stacks_with_a_gap": 100.0, "channel_gap_ev": 3.154, "values": {"electron_barrier_ev": 2.65, "hole_barrier_ev": 1.217, "insulator_gap_ev": 7.021, "density_g_cm3": 4.816, "optical_permittivity": 2.99}, "standard_errors_of_sampling": {"electron_barrier_ev": 0.11, "hole_barrier_ev": 0.11, "insulator_gap_ev": 0.077, "density_g_cm3": 0.06, "optical_permittivity": 0.026}, "partly_crystallised_but_counted_with_the_rest": {"stacks": "0 of 10", "cells_of_the_glass": "0 of 6"}, "definitions": "The barrier for holes is the channel's valence edge less the insulator's, and that for electrons is the insulator's conduction edge less the channel's. By our own rule, the glass's valence edge passes over one filled level for every 20 anions, which in oxides usually puts it 0.2 to 0.7 eV under the highest, and with nitrogen can put it further. Its conduction edge passes over up to as many empty levels that are spread over fewer than ten atoms.", "run_times": ["r²SCAN and HSE06 on the channel's crystal in our DFT code (4 atoms): 11 s on 16 vCPUs (Intel Xeon).", "melt, quench and vibrations of the glass with PET-MAD, 6 runs (110 atoms): 1,749 to 2,078 s each on 4 vCPUs (AMD EPYC).", "r²SCAN relaxation of the glass in our DFT code, 6 runs (110 atoms): 252 to 716 s each on 16 vCPUs (Intel Xeon).", "levels of the glass in our DFT code, once with HSE06 and twice with dielectric-dependent PBE0, 6 runs (110 atoms): 326 to 575 s each on 16 vCPUs (Intel Xeon).", "melt and quench of the insulator on the channel with PET-MAD, 10 runs (287 atoms): 1,503 to 2,145 s each on 16 vCPUs (AMD EPYC).", "r²SCAN relaxation of the stack in our DFT code, 10 runs (377 atoms): 416 to 1,631 s each on 16 vCPUs (Intel Xeon)."]}